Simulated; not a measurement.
{"formula": "Ba8AsP3Br4", "space_group": "R-3m", "property": "band gap", "method": {"name": "HSE06, without phonons or spin–orbit coupling, but for the values that name the coupling", "program": "dft", "known_error": "In our tests on 150 semiconductors to which it gave 1 to 4 eV, HSE06 missed the measured gap by 0.3 eV on average, and was up to about 1 eV too narrow in ionic ones."}, "notes": ["Whether the gap is direct is left open, since the calculated cell is nearly 4 copies of a smaller one, whose bands it folds together.", "In our tests on 16 gaps under 4 eV, HSE06 with the coupling was 0.2 eV narrower than measured on average, and it can be 1 eV narrower in an ionic crystal."], "structure": {"cell": {"a": 9.394, "c": 23.334}, "sites": [["Ba", "6c", 0, 0, 0.2615], ["Ba", "18h", 0.165, 0.835, 0.5944], ["As", "3a", 0, 0, 0], ["P", "9e", 0.5, 0, 0], ["Br", "3b", 0, 0, 0.5], ["Br", "9d", 0.5, 0, 0.5]], "relaxed_in": "r²SCAN+rVV10", "starting_structure": "a calculated one from the Alexandria database"}, "values": {"band_gap_eV": 1.82, "gap_type": null, "least_direct_gap_eV": null, "band_gap_with_spin_orbit_eV": 1.77}, "ground_state": {"method": "r²SCAN+rVV10", "program": "dft", "energy_above_hull_meV_per_atom": 1, "band_gap_eV": 1.36, "magnetic_order": "none"}, "notes_on_the_results": {"notes": ["The gap with spin–orbit coupling is HSE06's, less the 0.05 eV that the coupling takes from the gap in r²SCAN on this structure."]}, "run_times": {"this_property": ["HSE06 single point with band energies (16 atoms, 3×3×3 k-mesh, bands at 3 k-points): 83 s on 16 vCPUs (Intel Xeon).", "r²SCAN single point, 2 runs (16 atoms): 15 s (16 k-points) and 24 s (4×4×4 k-mesh) on 4 vCPUs (Intel Xeon).", "r²SCAN single point with band energies (16 atoms, 16 k-points, bands at 26 k-points): 17 s on 16 vCPUs (Intel Xeon).", "r²SCAN single point with band energies (16 atoms, 16 k-points, bands at 3 k-points): 17 s on 4 vCPUs (Intel Xeon).", "r²SCAN+SOC single point with band energies (16 atoms, 16 k-points, with a search for the band edges over many further k-points): 8 s on 16 vCPUs (AMD EPYC).", "Together these used 33 vCPU-minutes.", "Of these, the runs added for a study of the band edges with spin–orbit coupling (methods run: r²SCAN, r²SCAN+SOC) used 10 vCPU-minutes.", "A calculation may also rest on runs that weren't added for it."]}}